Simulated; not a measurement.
{"defect": "Ga in place of Hf", "place": "0.7 Å into the amorphous HfO₂ from interface 2, amorphous In₃GaZn₂O₈ over amorphous HfO₂", "stack": "amorphous HfO₂ on amorphous In₃GaZn₂O₈", "series": ["Ga on the Hf site of amorphous HfO₂ in a stack of amorphous HfO₂ on amorphous In₃GaZn₂O₈, by its depth at interface 2, amorphous In₃GaZn₂O₈ over amorphous HfO₂"], "model": "The clean cell has 260 atoms and is 11.0 × 11.0 Å in the plane. It repeats 14 Å of amorphous In₃GaZn₂O₈ and 12 Å of amorphous HfO₂, with no vacuum. The periodic stack has 14 Å of amorphous In₃GaZn₂O₈ and 12 Å of amorphous HfO₂, with two abrupt interfaces and no hydrogen. Both glasses were melted and quenched together, with walls to keep their cations from mixing, on the learned potential NEP89, and then annealed on the learned potential PET-MAD, while a restraint kept the layers from polarising along the normal. This one was chosen from 8 that r²SCAN relaxed, by their energies, gaps, built-in fields and odd coordinations. It was quenched as InGaZnO₄, and In then replaced half of the Ga, evenly in depth and on the sites with more neighbours. r²SCAN aged it by keeping whichever of 812 local disturbances lowered it, and relaxed its atoms and its period at a fixed area. The glass rearranged on that replacement, with atoms moving by up to 2.3 Å, so a site may have other neighbours than in the InGaZnO₄ stack. The disorder of so small a cell leaves a built-in field of about 0.4 V/nm in the amorphous In₃GaZn₂O₈, in r²SCAN. It is one model of many possible local structures.", "method": "Plane-wave PAW DFT in our DFT code, with waves that fade out about a cutoff of 510 eV and end at 561, the one k-point (¼, ¼, ¼) and 0.01 eV of Gaussian smearing. The meta-GGA r²SCAN and the screened hybrid HSE06 each relaxed all the atoms, at a fixed lattice. The learned potential PET-MAD, which knows no charge, relaxed 44 starts near this site and proposed 12 forms. Rough neutral single points, and then the relaxed states' orbitals, suggested which charges could be stable with the Fermi level between about -0.2 and 3.9 eV on HSE06's scale below. No charge past ±4 was tried, nor past ±2 in a cell that differs from the clean one only by an O atom or an added H. r²SCAN relaxed the likeliest forms, and some that were built by rule, with the charge +1, 0 or −1. In each charge that it held, it also relaxed any new form among the lowest two that another learned potential found from those forms and 32 or more distortions. That search had two rounds, whose starts and forms are counted together, repeats included. The second had more and other distortions, and handed up to twice as many forms to r²SCAN. HSE06 relaxed the lowest of them and further starts, with the charge +1, 0 or −1. Each charge's lowest state was then solved again, in every functional, with a free spin and a search for lower electronic states. A charge counts only if it stays at the defect. Its periodic images are removed by this study's own solution of Komsa and Pasquarello's model, with a Gaussian charge and a fitted dipole between layers of calculated permittivity, lined up at the far atoms. As a check, HSE06 relaxed each state again in a cell of twice the area, without that search. A layer's band edges are calculated apart, in the same functional on a k-mesh, and lined up by the potential at its inner atoms. They are the bulk material's, and lack a thin layer's confinement, though a monolayer's are those of the lone sheet. A crystal's have r²SCAN's shift from spin–orbit coupling, which nothing else has, and a glass's lie in the tails of its bands. No energy has vibrations or temperature.", "known_errors": "Against 10 measured levels of dangling bonds at Si and SiC under SiO₂, HSE06 was 0.58 eV off on average (28% of the gap). That failed our check, as it did no better between like cases than predicting no change. On Si its +1/0 levels were on average 0.31 eV too low (28%), and its 0/−1 levels 0.13 eV too high (12%). On SiC those of a C adatom over a second-layer C, which may not be the measured centre, were 2.01 eV too high (62%). Against 46 measured levels of main-group defects in bulk crystals, placed in the middle of such stacks' channels, HSE06 gave a value for 43, and was 0.13 eV off on average (7% of the gap). That missed our marks, but beat predicting no change between like cases. Against 24 measured levels of transition metals placed likewise, HSE06 was 0.18 eV off on average (13% of the gap). That passed our check. Against 9 measured levels in insulators, which are less surely assigned, HSE06 gave a value for 7, and was 0.54 eV off on average (8% of the insulator's calculated gap), mostly too low. That missed our marks, but beat predicting no change between like cases. Against 36 measured valence offsets at insulators, HSE06 was 0.73 eV off on average (36% of their size), mostly too low. That missed our marks, but beat predicting no change between like cases. HSE06's isotropic hyperfine couplings were a median of 22% from 9 measured ones. That missed our marks, but beat predicting no change between like cases. A 4×4 k-mesh moved r²SCAN's formation energies of seven defects by up to 0.03 eV (about 1%) in a stack on Si that is 12 Å wide, and a Si vacancy's by 0.18 eV (about 5%) in one of 11 Å. The search for forms had one round unless the method says two, and it can miss a lower one, above all in a glass. After one round, a harder search put some charge over 0.1 eV lower in r²SCAN in 18 of 70 random defects, by 0.55 eV on average (19% of those formation energies) and up to 1.3. After two, a third round did so in 8 of 50 others, by 0.47 eV on average (23% of those formation energies) and up to 1.0. A state with fewer than two unpaired electrons had our DFT code's light search for lower electronic states, and its standard one lowered none of 180 such states. In 139 defects, VASP's r²SCAN levels on the same structures differed by 0.02 eV on average (0.8% of the first layer's HSE06 gap).", "notes": ["The defect may have further levels in its own layer's wider gap, since a charge whose orbital lies in the bands of amorphous In₃GaZn₂O₈ can't be kept on it here.", "A level within about 1 eV of an edge of amorphous HfO₂ may be that of a carrier which the glass traps by itself, beside the defect."], "conventions": "Edges, levels and orbitals count from each functional's own valence edge of amorphous In₃GaZn₂O₈, where that layer comes nearest to the defect. A formation energy has the Fermi level there, and exchanges atoms with α-Ga and hcp Hf. A solid element has its r²SCAN structure, a dense k-mesh, and no spin unless it's Cr, Mn, Fe, Co or Ni. A hybrid's energy for a metal is a doubtful zero, as the program often warned there of an unstable state, and its search lowered Co and Ni by 0.1 to 0.3 eV an atom. Atoms keep their numbers in the clean stack. The near atoms' places count from the defect's centre, with z across the layers. Each is at its periodic image nearest that, so a bond may cross the cell's edge. An IAO charge is an atom's charge in our DFT code's intrinsic atomic orbitals. A distortion includes any shift of whole layers against each other, which so small a cell can exaggerate.", "the_site_in_the_clean_stack_in_HSE06": {"atoms": [{"atom": "Hf155", "bonds_angstrom": ["O 2.078", "O 2.080", "O 2.090", "O 2.139", "O 2.199", "O 2.239", "O 2.471", "O 2.774"], "iao_charge": 1.55}]}, "band_edges_eV": {"HSE06": {"amorphous In₃GaZn₂O₈": {"valence": 0.0, "conduction": 2.26}, "amorphous HfO₂": {"valence": 0.04, "conduction": 5.6}}, "HISS": {"amorphous In₃GaZn₂O₈": {"valence": 0.0, "conduction": 3.19}, "amorphous HfO₂": {"valence": 0.04, "conduction": 6.4}}, "TASK": {"amorphous In₃GaZn₂O₈": {"valence": 0.0, "conduction": 2.07}, "amorphous HfO₂": {"valence": -0.14, "conduction": 5.18}}, "r²SCAN": {"amorphous In₃GaZn₂O₈": {"valence": 0.0, "conduction": 1.18}, "amorphous HfO₂": {"valence": -0.06, "conduction": 4.38}}}, "lowest held charges as the Fermi level rises through the gap of amorphous In₃GaZn₂O₈": {"HSE06": ["0", "−1"], "HISS": ["0", "−1"], "TASK": ["0", "−1"], "r²SCAN": ["0", "−1"]}, "charge_transition_levels": [{"charges": "0/−1", "eV": {"HSE06": 1.08, "HISS": 1.56, "TASK": 0.09, "r²SCAN": 0.34}, "against amorphous In₃GaZn₂O₈": {"in the gap": ["HSE06", "HISS", "TASK", "r²SCAN"]}, "in_HSE06": {"both_charges_can_be_the_lowest": true, "mass_weighted_distortion_angstrom_root_u": 6.6, "note": "The two charges differ in their bonds, so the distortion and any relaxation energy include that rebonding, which may have a barrier.", "from the edges of amorphous In₃GaZn₂O₈, eV": {"over_valence": 1.08, "under_conduction": 1.18}, "from the edges of amorphous HfO₂, eV": {"over_valence": 1.04, "under_conduction": 4.52}, "at the fixed atoms of charge 0": {"vertical_level_eV": 2.82, "relaxation_energy_eV": 1.74}, "at the fixed atoms of charge −1": {"vertical_level_eV": 0.2}, "eV in a cell of twice the area": 1.1}}], "charge_states": [{"charge": "0", "formation_energy_eV": {"HSE06": 7.23, "HISS": 7.59, "r²SCAN": 7.19}, "in_HSE06": {"net_spin_moment_mu_B": 1, "atoms": [{"atom": "Ga261", "bonds_angstrom": {"O186": 1.895, "O230": 1.922, "O256": 1.949, "O189": 1.97, "O192": 2.028}, "iao_charge": 1.03}, {"atom": "O125", "bonds_angstrom": {"Hf162": 2.127, "In39": 2.129}, "bond_angles_degrees": [129.3], "iao_charge": -0.56, "iao_charge_in_the_clean_stack": -0.88}], "new_bonds_angstrom": {"O186–Ga261": 1.9, "O189–Ga261": 1.97, "O192–Ga261": 2.03, "O230–Ga261": 1.92, "O256–Ga261": 1.95}, "largest_move_of_a_host_atom_angstrom": {"within 5 Å": 0.64, "beyond": 0.14}, "hirshfeld_spins": {"O125": 0.71, "O204": 0.2}, "hyperfine_couplings_MHz": [{"atom": "O125", "isotope": "O-17", "isotropic": -50.3, "principal_values": [-285.6, 66.1, 68.6]}, {"atom": "O204", "isotope": "O-17", "isotropic": -64.6, "principal_values": [-137.6, -28.3, -28.0]}, {"atom": "O230", "isotope": "O-17", "isotropic": -6.1, "principal_values": [-22.9, 2.3, 2.4]}, {"atom": "Zn50", "isotope": "Zn-67", "isotropic": -12.0, "principal_values": [-13.4, -11.9, -10.9]}], "localised_orbitals": [{"eV": 2.55, "spin": "down", "filling": 0.0, "share_on_the_near_atoms": 0.71, "largest_shares": {"O125": 0.63, "O204": 0.18}}], "included_correction_for_periodic_images_eV": 0.0, "near_atoms_angstrom": {"Ga261": [0.0, 0.0, 0.0], "O186": [-1.23, -1.3, 0.63], "O230": [0.19, 0.43, 1.87], "O256": [-0.95, 1.52, -0.77], "O189": [0.02, -0.92, -1.74], "O192": [1.98, -0.42, 0.13], "O106": [1.43, 1.45, -1.87], "Zn44": [-0.41, -2.26, 2.1], "O125": [0.69, 3.07, 0.75], "O238": [-2.48, 1.66, 1.34], "In32": [2.28, -0.06, 2.4], "Hf162": [0.3, 3.07, -1.34], "O231": [1.53, -2.12, 2.27], "Hf142": [0.98, -0.03, -3.33], "Hf149": [-3.05, 1.59, -0.66], "In35": [-2.37, 0.02, 2.6], "Hf169": [-2.77, -2.14, -0.4], "In39": [2.53, 3.37, 1.78]}}, "change of HSE06's formation energy in a cell of twice the area, eV": 0.02}, {"charge": "−1", "formation_energy_eV": {"HSE06": 8.32, "HISS": 9.15, "r²SCAN": 7.52}, "in_HSE06": {"net_spin_moment_mu_B": 0, "atoms": [{"atom": "Ga261", "bonds_angstrom": {"O186": 1.88, "O256": 1.944, "O230": 1.97, "O189": 1.973, "O192": 2.013}, "iao_charge": 1.02}, {"atom": "Zn50", "bonds_angstrom": {"O230": 1.93, "O125": 2.023, "O96": 2.039, "O70": 2.131}, "bond_angles_degrees": [86.3, 86.3, 98.4, 98.5, 108.8, 158.0], "iao_charge": 1.51, "iao_charge_in_the_clean_stack": 1.51}, {"atom": "O103", "bonds_angstrom": {"Zn54": 1.935, "In1": 2.079, "In35": 2.135}, "bond_angles_degrees": [96.8, 113.9, 124.5], "iao_charge": -1.02, "iao_charge_in_the_clean_stack": -1.05}], "new_bonds_angstrom": {"Zn50–O125": 2.02, "O186–Ga261": 1.88, "O189–Ga261": 1.97, "O192–Ga261": 2.01, "O230–Ga261": 1.97, "O256–Ga261": 1.94}, "broken_bonds_angstrom": {"Zn50–O103": 2.45}, "largest_move_of_a_host_atom_angstrom": {"within 5 Å": 0.61, "beyond": 0.31}, "included_correction_for_periodic_images_eV": 0.06, "near_atoms_angstrom": {"Ga261": [0.0, -0.02, 0.01], "O186": [-1.15, -1.41, 0.51], "O256": [-0.95, 1.49, -0.76], "O189": [0.06, -0.88, -1.77], "O230": [0.02, 0.26, 1.96], "O192": [1.98, -0.36, 0.2], "O106": [1.46, 1.47, -1.87], "Zn44": [-0.37, -2.21, 2.1], "O125": [0.73, 2.92, 0.78], "Zn50": [-0.09, 2.13, 2.45], "O238": [-2.42, 1.69, 1.37], "In32": [2.22, -0.05, 2.43], "Hf162": [0.34, 3.07, -1.21], "Hf149": [-3.02, 1.59, -0.62], "Hf142": [1.01, 0.0, -3.34], "O231": [1.57, -2.11, 2.31], "In35": [-2.3, 0.07, 2.67], "Hf169": [-2.77, -2.15, -0.39], "O70": [1.91, 1.91, 3.16], "O103": [-1.49, 1.24, 4.26], "O96": [-0.89, 3.83, 3.24], "Zn54": [-3.07, 2.32, 4.56], "In1": [-0.66, 0.46, 5.99]}}, "change of HSE06's formation energy in a cell of twice the area, eV": 0.04, "higher_forms_without_the_electronic_search": {"r²SCAN": [{"eV_higher": 0.67, "net_spin_moment_mu_B": 0, "new_bonds_angstrom": {"Zn49–O99": 2.2, "O125–Ga261": 2.01, "O186–Ga261": 1.96, "O230–Ga261": 1.9, "O238–Ga261": 2.08, "O256–Ga261": 1.92}}]}}], "to_add_to_HSE06's_formation_energies_eV": {"with Hf from amorphous HfO₂ that is in equilibrium with the element O": -10.39}, "charges_tried_and_not_held": {"HSE06": {"+1": "the charge or a change of bonds went elsewhere in the stack"}, "r²SCAN": {"+1": "a hole lay in the stack's own filled states, wholly or in part"}}, "agreement_of_the_functionals": {"formation_energies_of_one_sign": "2 of 2"}, "run_times": ["r²SCAN relaxation in our DFT code, 16 runs (260 atoms): 135 to 1,376 s each on 16 vCPUs (AMD EPYC, Intel Xeon, Intel Xeon 6975P-C).", "search of the defect's forms with the learned potential PET-MAD, 2 runs (260 atoms): 162 to 240 s each on 16 vCPUs (Intel Xeon).", "r²SCAN single point with a search for lower states in our DFT code (260 atoms): 209 s on 32 vCPUs (AMD EPYC).", "r²SCAN rough single points on the proposed forms in our DFT code, 2 runs (260 atoms): 412 to 525 s each on 16 vCPUs (Intel Xeon).", "relaxations with a learned potential, and not DFT, 4 runs (260 atoms): 8 to 16 s each on one shared H100.", "r²SCAN single point with a search for lower states in our DFT code, 2 runs (260 atoms): 20 to 21 s each on one H100.", "r²SCAN relaxation in our DFT code, 5 runs (260 atoms): 15 to 50 s each on one H100.", "HSE06 relaxation in our DFT code (260 atoms): 35 s on one H200.", "HSE06 single point with a search for lower states in our DFT code (260 atoms): 1,199 s on 32 vCPUs (AMD EPYC).", "HSE06 relaxation in our DFT code, 2 runs (260 atoms): 395 to 2,458 s each on 32 vCPUs (AMD EPYC, AMD EPYC 9755).", "HSE06 relaxation in our DFT code, 4 runs (260 to 520 atoms): 41 to 173 s each on one H100.", "HSE06 single point with a search for lower states in our DFT code, 4 runs (260 atoms): 64 to 184 s each on one H100.", "HISS single point with a search for lower states in our DFT code, 2 runs (260 atoms): 83 to 89 s each on one H100.", "HISS single point with a search for lower states in our DFT code (260 atoms): 1,479 s on 32 vCPUs (AMD EPYC).", "TASK single point with a search for lower states in our DFT code, 2 runs (260 atoms): 19 s each on one H100.", "TASK single point with a search for lower states in our DFT code (260 atoms): 177 s on 32 vCPUs (AMD EPYC)."]}